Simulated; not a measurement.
{"formula": "Fe3Rh2", "space_group": "P4/mmm", "property": "orbital make-up of the electronic states", "method": {"name": "r²SCAN, with Löwdin's projections of the states", "program": "our DFT code", "known_error": "In our tests on 61 crystals, our DFT code and VASP agreed within 0.05 eV on a centre and 1 point on a share nine times in ten, but another choice of orbitals often changes a share by 10 to 60% of itself, and typically moves a centre by 0.1 eV, or by 0.3 for an early metal's d and 0.7 for a metal's p."}, "notes": ["Our DFT code projects the states on free atoms' orbitals, made orthogonal by Löwdin's method, and our own script averages over energy, so counts and shares are approximate.", "A shell's centre is the mean energy of the middle 80% of its filled states, over all its element's atoms, and its marks are the means around their 10% and 90% points. Its count includes its share of the bonds, so a formally empty shell has one too.", "Energies are from the Fermi level, and states are counted down to −12 eV. A shell may have gaps between its marks, so its centre is a mean and needn't be a level. Weight in a distant band can pull a mark far out, and the centre too.", "Densities of states are of both spins, and are converged to about 5%, except beside narrow peaks and in dips. Those at the Fermi level are averaged over about 0.1 eV, so beside a steep edge they take in its tail.", "The rest of the states lies in shells that aren't named, such as most elements' outer s, or in no orbital, as between the atoms. Most metals' empty p shells aren't projected on, so their neighbours' counts and shares take in part of that weight.", "The remaining notes are on the crystal's structure and ground state.", "r²SCAN puts the magnetic metals Cr, Fe and Co too low in energy beside many of their compounds, so one that has been made can seem unstable, most of all where that element is among its competing phases.", "r²SCAN can give a metal moments that are too large, or that the real one lacks, and can choose the wrong order."], "caution": "The crystal's structure or ground state is in some doubt; see the notes after the results.", "structure": {"cell": {"a": 2.964, "c": 14.884}, "sites": [["Fe", "1a", 0, 0, 0], ["Fe", "1d", 0.5, 0.5, 0.5], ["Fe", "2g", 0, 0, 0.2044], ["Fe", "2g", 0, 0, 0.4074], ["Rh", "2h", 0.5, 0.5, 0.1017], ["Rh", "2h", 0.5, 0.5, 0.3043]], "relaxed_in": "r²SCAN", "starting_structure": "a calculated one from the Alexandria database"}, "values": {"filled_shells": {"Fe 3d": {"electrons_per_atom": 6.5, "centre_eV": -3.49, "lower_mark_eV": -5.6, "upper_mark_eV": -1.2}, "Rh 4d": {"electrons_per_atom": 8.4, "centre_eV": -3.29, "lower_mark_eV": -5.6, "upper_mark_eV": -1.5}}, "states_at_the_fermi_level_per_eV_per_atom": 0.52, "mean_states_per_eV_per_atom_in_ranges_from_the_fermi_level": {"−1.5 to 0 eV": 0.68, "−0.3 to 0 eV": 0.35, "0 to 0.3 eV": 0.77, "0 to 1.5 eV": 1.08}, "shares_at_the_fermi_level_percent": {"Fe 3d": 73, "Rh 4d": 15, "the rest": 12}, "states_at_the_fermi_level_per_eV_per_atom_of_its_element": {"Fe 3d": 0.63, "Rh 4d": 0.2}}, "ground_state": {"method": "r²SCAN", "program": "our DFT code", "energy_above_hull_meV_per_atom": 7, "magnetic_order": "ferromagnetic"}, "notes_on_the_results": {"notes": ["Within 1.5 eV of the Fermi level the density of states, per eV and atom and averaged over about 0.1 eV, is highest (1.43) at the lower end of that range. Within 1.5 eV of the Fermi level it is lowest (0.27) at −0.30 eV.", "The remaining notes are on the crystal's structure and ground state.", "The ground state leaves out spin–orbit coupling, which is strong on Rh, and can change or remove the moments, and with them the order and any gap."]}, "run_times": {"this_property": ["Our DFT code, r²SCAN single point with density of states (10 atoms, 432 k-points, 2,420-point k-mesh for the density of states, spin-polarised): 61 s on 16 vCPUs (Intel Xeon)."]}}